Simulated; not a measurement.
{"formula": "ThSi2", "space_group": "P6/mmm", "property": "relaxed structure and ground state", "method": {"name": "PBE0", "program": "dft", "in_general": "The crystal is relaxed with density functional theory in a plane-wave PAW code, using PBE0, a hybrid functional with a quarter of exact exchange, with spin. DFT starts from a learned potential's guess (PET-MAD or PET-OMat) where that lies near the starting structure, and from the starting structure too where the guess goes far. A few collinear magnetic orders are tried wherever a moment survives, and the relaxation keeps the starting symmetry unless such an order lowers it. All this is at 0 K, for perfectly ordered crystals, without zero-point energy, spin–orbit coupling, a Hubbard U or long-range dispersion forces. Here r²SCAN relaxes each crystal first and searches its magnetic orders. PBE0 then relaxes it again on a coarser k-mesh, and its energy is corrected to the usual mesh by the change that r²SCAN shows between the two. In HSE06, where we tested it, that leaves an error of about 2 meV per atom in an insulator, and up to 20 in a metal. Where both functionals give a crystal no moments and a gap of over 0.15 eV, and r²SCAN shows that the coarser mesh displaces its structure, that is corrected in the same way.", "caveats": ["Real samples usually lack some of their Si. This is the ideal structure, with none missing."]}, "notes": ["Thorium has no stable isotope, so this crystal is radioactive.", "PBE0 began from r²SCAN's result, and ran on a coarser k-mesh. Its energy is corrected to the usual mesh by the change that r²SCAN shows between the two, which in a metal leaves it uncertain by 5 to 20 meV per atom."], "values": {"volume_Å3_per_atom": 20.21, "density_g_per_cm3": 7.89, "formation_energy_eV_per_atom": -0.655, "band_gap_eV": 0.0, "magnetic_order": "none"}, "structure": {"cell": {"a": 4.104, "c": 4.156}, "sites": [["Th", "1a", 0, 0, 0], ["Si", "2d", "1/3", "2/3", 0.5]], "relaxed_in": "PBE0", "starting_structure": "a measured one from the Crystallography Open Database", "before_relaxation": {"space_group": "P6/mmm", "cell": {"a": 4.136, "c": 4.126}, "sites": [["Th", "1a", 0, 0, 0], ["Si", "2d", "1/3", "2/3", 0.5]]}}, "measured": ["Measured at an unlisted temperature: a = 4.136 Å and c = 4.126 Å (Brown, Acta Crystallographica 14, 860, 1961; COD 2310354). The relaxed volume is 0.8% smaller."], "notes_on_the_results": {"notes": ["Relaxed ThSi₂: space group P6/mmm, 3 atoms in the primitive cell, 20.21 Å³ per atom, 7.89 g/cm³", "Neighbours: Th has 12 Si at 3.15 Å. Si has 3 Si at 2.37 Å and 6 Th at 3.15 Å.", "Formation energy: −0.655 eV per atom, from fcc Th (space group Fm-3m) and Si (space group Fd-3m).", "Magnetism: no moments. No lower state with moments came from a search in r²SCAN.", "r²SCAN had relaxed the crystal to 20.42 Å³ per atom.", "Band gap (PBE0): none, so it is a metal."]}, "run_times": {"this_calculation": ["r²SCAN single point, 13 runs: from 4 s (3 atoms, 9×9×9 k-mesh, spin-polarised, light settings) to 11 s (6 atoms, 450 k-points, spin-polarised, light settings) on 4 vCPUs, summing to 82 s.", "r²SCAN relaxation (3 atoms, 9×9×9 k-mesh, 6 steps): 8 s on 4 vCPUs (AMD EPYC).", "r²SCAN relaxation (3 atoms, 16×16×16 k-mesh, 5 steps): 8 s on 16 vCPUs (AMD EPYC).", "PBE0 relaxation (3 atoms, 8×8×8 k-mesh, 5 steps): 76 s on 16 vCPUs (AMD EPYC).", "Together these used 28 vCPU-minutes."]}}